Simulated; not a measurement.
{"formula": "Sm3Tl5", "space_group": "Cmcm", "property": "orbital make-up of the electronic states", "method": {"name": "r²SCAN, with Löwdin's projections of the states", "program": "our DFT code", "known_error": "In our tests on 61 crystals, our DFT code and VASP agreed within 0.05 eV on a centre and 1 point on a share nine times in ten, but another choice of orbitals often changes a share by 10 to 60% of itself, and typically moves a centre by 0.1 eV, or by 0.3 for an early metal's d and 0.7 for a metal's p."}, "notes": ["Our DFT code projects the states on free atoms' orbitals, made orthogonal by Löwdin's method, and our own script averages over energy, so counts and shares are approximate.", "A shell's centre is the mean energy of the middle 80% of its filled states, over all its element's atoms, and its marks are the means around their 10% and 90% points. Its count includes its share of the bonds, so a formally empty shell has one too.", "Energies are from the Fermi level, and states are counted down to −17 eV. A shell may have gaps between its marks, so its centre is a mean and needn't be a level. Weight in a distant band can pull a mark far out, and the centre too.", "Densities of states are of both spins, and are converged to about 5%, except beside narrow peaks and in dips. Those at the Fermi level are averaged over about 0.1 eV, so beside a steep edge they take in its tail.", "The rest of the states lies in shells that aren't named, such as most elements' outer s, or in no orbital, as between the atoms. Most metals' empty p shells aren't projected on, so their neighbours' counts and shares take in part of that weight.", "The d shell of Sm is wide enough to take in part of the neighbours' states, so its weight in the filled states and at the Fermi level can be too high.", "These states are calculated without spin–orbit coupling, which would split Tl 6p.", "The remaining notes are on the crystal's structure and ground state.", "Sm is calculated as trivalent, with its 4f electrons held in the core, so their moment and levels are left out. Its PAW file is pslibrary's, regenerated with an added f projector that was set by agreement with VASP.", "The ground state's values with spin–orbit coupling are our DFT code's without it, plus the changes that VASP finds in r²SCAN, since our DFT code can't add it with our PAW files that hold 4f electrons in the core."], "structure": {"cell": {"a": 10.158, "b": 8.235, "c": 10.56}, "sites": [["Sm", "4c", 0, 0.1233, 0.25], ["Sm", "8e", 0.2965, 0, 0], ["Tl", "4c", 0, 0.5076, 0.25], ["Tl", "8f", 0, 0.1938, 0.5413], ["Tl", "8g", 0.2179, 0.7931, 0.25]], "relaxed_in": "r²SCAN", "starting_structure": "a calculated one from the Materials Project"}, "values": {"filled_shells": {"Sm 5d": {"electrons_per_atom": 2.1, "centre_eV": -1.9, "lower_mark_eV": -7.1, "upper_mark_eV": -0.3}, "Tl 6s": {"electrons_per_atom": 1.3, "centre_eV": -6.59, "lower_mark_eV": -9.0, "upper_mark_eV": -3.8}, "Tl 6p": {"electrons_per_atom": 2.0, "centre_eV": -2.28, "lower_mark_eV": -7.3, "upper_mark_eV": -0.5}}, "states_at_the_fermi_level_per_eV_per_atom": 0.5, "mean_states_per_eV_per_atom_in_ranges_from_the_fermi_level": {"−1.5 to 0 eV": 0.72, "−0.3 to 0 eV": 0.58, "0 to 0.3 eV": 0.49, "0 to 1.5 eV": 0.5}, "shares_at_the_fermi_level_percent": {"Sm 5d": 57, "Tl 6p": 36, "Tl 6s": 4, "the rest": 4}, "states_at_the_fermi_level_per_eV_per_atom_of_its_element": {"Sm 5d": 0.75, "Tl 6s": 0.03, "Tl 6p": 0.29}}, "ground_state": {"method": "r²SCAN", "program": "our DFT code", "energy_above_hull_meV_per_atom": 0, "magnetic_order_without_4f_moments": "none"}, "notes_on_the_results": {"notes": ["Within 1.5 eV of the Fermi level the density of states, per eV and atom and averaged over about 0.1 eV, is highest (0.99) at −1.30 eV. It stays above half of that from −1.73 to +0.18 eV, which reaches beyond those 1.5 eV. Within 1.5 eV of the Fermi level it is lowest (0.39) at +1.05 eV."]}, "run_times": {"this_property": ["Our DFT code, r²SCAN single point with density of states (16 atoms, 144 k-points, 847-point k-mesh for the density of states): 70 s on 16 vCPUs (AMD EPYC)."]}}